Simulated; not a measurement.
{"series": "Loss of H from MH2(OH) as a radical, in the gas", "what_changes": "the central atom, M", "about": "These values are gathered from the members' own records, and the series may have further members that aren't given here. A pair of members is compared in the methods that have both. The methods disagree on it if two put it in opposite orders, each by more than any stated margin, and it's otherwise too close to tell if one is within that margin. Signs are counted likewise. A percentage is null where the mean size is within the margin. Agreement between methods doesn't show that they're right.", "quantities": [{"quantity": "the reaction's enthalpy at 298 K, in kJ/mol", "methods_and_checks": ["Single points, in Gaussian bases, on PBE0-D3(BJ) structures, with shared vibrational and spin–orbit terms. CCSD(T) is in a triple-zeta basis, with MP2's correction to quadruple zeta. A member may never have been made. The check that follows covers only the members that are marked as within it. On 36 measured main-group bond enthalpies (nearly all to H, halogens or alkyls, and none of them to Ga or In), ωB97M-V is off by a mean of 10 kJ/mol (3.1%), and passes the marks that were set beforehand."], "members": [{"member": "BH2(OH)", "ωB97M-V": 438.4, "PBE0-D3(BJ)": 416.9, "r²SCAN-D4": 413.8, "ωB97M(2)": 436.2, "CCSD(T)": 434.9}, {"member": "AlH2(OH)", "ωB97M-V": 359.0, "PBE0-D3(BJ)": 332.4, "r²SCAN-D4": 335.5, "ωB97M(2)": 354.8, "CCSD(T)": 355.2}, {"member": "GaH2(OH)", "ωB97M-V": 329.9, "PBE0-D3(BJ)": 316.8, "r²SCAN-D4": 318.9, "ωB97M(2)": 332.2, "CCSD(T)": 336.4}, {"member": "InH2(OH)", "ωB97M-V": 294.1, "PBE0-D3(BJ)": 277.8, "r²SCAN-D4": 277.6, "ωB97M(2)": 291.4, "CCSD(T)": 292.6}], "agreement": {"margin": 4.0, "all methods": {"on_each_member's_sign": {"agree": 4, "disagree": 0}, "on_each_pair's_order": {"agree": 6, "disagree": 0}}, "PBE0-D3(BJ) against ωB97M-V": {"on_each_member's_sign": {"agree": 4, "disagree": 0}, "on_each_pair's_order": {"agree": 6, "disagree": 0}, "mean_difference": -19.4, "mean_absolute_difference_as_percent_of_the_mean_size": 5.5, "mean_absolute_difference_in_changes_between_members_as_percent_of_their_mean_size": 9.9}, "r²SCAN-D4 against ωB97M-V": {"on_each_member's_sign": {"agree": 4, "disagree": 0}, "on_each_pair's_order": {"agree": 6, "disagree": 0}, "mean_difference": -18.9, "mean_absolute_difference_as_percent_of_the_mean_size": 5.3, "mean_absolute_difference_in_changes_between_members_as_percent_of_their_mean_size": 10.3}, "ωB97M(2) against ωB97M-V": {"on_each_member's_sign": {"agree": 4, "disagree": 0}, "on_each_pair's_order": {"agree": 6, "disagree": 0}, "mean_difference": -1.7, "mean_absolute_difference_as_percent_of_the_mean_size": 0.8, "mean_absolute_difference_in_changes_between_members_as_percent_of_their_mean_size": 4.3}, "CCSD(T) against ωB97M-V": {"on_each_member's_sign": {"agree": 4, "disagree": 0}, "on_each_pair's_order": {"agree": 6, "disagree": 0}, "mean_difference": -0.575, "mean_absolute_difference_as_percent_of_the_mean_size": 1.1, "mean_absolute_difference_in_changes_between_members_as_percent_of_their_mean_size": 7.1}}}, {"quantity": "the length of the bond that breaks, in Å", "methods_and_checks": ["Relaxed in PBE0-D3(BJ), in the DFT code. On 33 measured gas-phase bond lengths, PBE0-D3(BJ) is off by a mean of 0.009 Å (0.5%), and passes the marks that were set beforehand."], "members": [{"member": "BH2(OH)", "PBE0-D3(BJ)": 1.201}, {"member": "AlH2(OH)", "PBE0-D3(BJ)": 1.583}, {"member": "GaH2(OH)", "PBE0-D3(BJ)": 1.549}, {"member": "InH2(OH)", "PBE0-D3(BJ)": 1.715}]}]}